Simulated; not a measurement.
{"formula": "Mn3Sn2S2", "space_group": "R-3m", "property": "magnetic ground state among collinear orders", "method": {"name": "r²SCAN", "program": "dft", "known_error": "On metals of V to Ni other than oxides and halides in our tests, it told rightly whether a magnet has a net moment or is an antiferromagnet in 82 of 96, made strong magnets' net moments 14% too large on average, and gave moments to 13 of 22 that have no magnetic order. Its competing phases and elements may have used any of our builds. Put on one zero, their energies agreed within 0.13 meV per atom in nine of ten, but about one magnetic run in fifty ended in another state."}, "notes": ["The moments are spins alone, and a site's is that within a sphere whose radius is about 0.4 of its atom's shortest bond.", "A label such as Sn1 counts that element's sites, in the structure's order.", "The values with spin–orbit coupling rest on a further run, with no atom moved and the spins started along c. All the others leave it out.", "Moments that are too large can reverse the polarisation's sign, as they do in iron.", "In our tests r²SCAN made most magnetic metals' net moments too large, a few by over half. A weak moment can be several times too large, and even a large one may not be real.", "r²SCAN's large moments on Mn made several metals' volumes over 5% too large in our tests."], "caution": "Some of these results are doubtful; see the notes after them.", "structure": {"cell": {"a": 5.918, "c": 13.433}, "sites": [["Mn", "9d", 0.5, 0, 0.5], ["Sn", "3a", 0, 0, 0], ["Sn", "3b", 0, 0, 0.5], ["S", "6c", 0, 0, 0.2814]], "relaxed_in": "r²SCAN", "starting_structure": "a calculated one from the Alexandria database"}, "values": {"magnetic_order": "ferromagnetic", "kind_of_order_is_decided_in_this_method": false, "net_moment_μB_per_formula_unit": 10.17, "magnetisation_T": 0.87, "site_moments_μB": {"Mn": 3.42, "Sn1": -0.23, "Sn2": -0.14, "S": -0.06}, "spin_polarisation_at_fermi_level_percent": -50, "with_spin_orbit": {"sizes_of_spin_moments_μB": {"Mn": 3.41, "Sn": 0.19}, "net_spin_moment_μB_per_formula_unit": 10.11}, "without_it_on_the_same_k_points": {"sizes_of_spin_moments_μB": {"Mn": 3.41, "Sn": 0.19}, "net_spin_moment_μB_per_formula_unit": 10.1}, "list_of_orders": [{"order": "parallel spins", "energy_meV_per_magnetic_atom": 0}, {"order": "spins opposed in 2/3 of the Mn–Mn pairs at 2.96 Å, 2/3 at 4.79 Å and 2/3 at 5.13 Å", "energy_meV_per_magnetic_atom": 8.6}, {"order": "spins opposed in none of the Mn–Mn pairs at 2.96 Å, half at 4.79 Å and none at 5.13 Å", "energy_meV_per_magnetic_atom": 66}, {"order": "spins opposed in 2/3 of the Mn–Mn pairs at 2.96 Å, 1/3 at 4.79 Å and 2/3 at 5.13 Å", "energy_meV_per_magnetic_atom": 91}]}, "ground_state": {"method": "r²SCAN", "program": "dft", "energy_above_hull_meV_per_atom": 239}, "notes_on_the_results": {"notes": ["By their coarse meshes of k-points, the list's energies can be several meV off.", "The polarisation is averaged over about 0.1 eV, and is negative since it favours the minority spin.", "The magnetic order is undecided, since the lowest states are too close to rank with confidence. One of them has a net moment of 3.2 μB per formula unit, and the values are for another.", "This is the lowest state found from 13 collinear starts. The list's distances and energies, per Mn, are from rougher runs with fewer k-points, on the structure relaxed from parallel spins. With the two compared states relaxed and with the full k-points, the best other state lies 2.2 meV per Mn higher. The list leaves out further states, from +97 up.", "The best other state, which lay at +8.6 meV per Mn in the rougher runs, has relaxed into a structure that differs from the ground state's by a strain of up to 1.8% and shifts of up to 0.02 Å. A start with parallel spins that is relaxed from there reaches no clearly lower form."]}}